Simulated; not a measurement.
{"formula": "Ba4SiBr4", "space_group": "C2/m", "property": "electric field gradients and quadrupole couplings", "method": {"name": "r²SCAN+rVV10", "program": "dft", "known_error": "In our tests on 74 crystals, 83 quadrupole couplings of various elements lay typically 10% from the measured ones, and within 25% four times in five, though small ones can be far off."}, "notes": ["The gradients are for atoms at rest. Vzz is the tensor's principal value of largest size. A coupling is the size of eQVzz/h, for the isotope's tabulated quadrupole moment Q (Stone, IAEA, INDC(NDS)-0833, 2021). A site's number counts its element's sites in the structure's order."], "caution": "The crystal's structure or ground state is in some doubt; see the notes after the results.", "structure": {"cell": {"a": 16.395, "b": 4.943, "c": 8.914, "beta": 108.83}, "sites": [["Ba", "4i", 0.1664, 0, 0.296], ["Ba", "4i", 0.4172, 0, 0.1543], ["Si", "2a", 0, 0, 0], ["Br", "4i", 0.2362, 0, 0.8222], ["Br", "4i", 0.3891, 0, 0.5213]], "relaxed_in": "r²SCAN+rVV10", "starting_structure": "a calculated one from the Alexandria database"}, "values": {"sites": {"Ba1": {"Vzz_1e21_V_per_m2": 4.71, "asymmetry": 0.44, "isotope": "137Ba", "quadrupole_coupling_size_MHz": 26.9, "highest_NQR_line_MHz": 13.9}, "Ba2": {"Vzz_1e21_V_per_m2": 7.94, "asymmetry": 0.3, "isotope": "137Ba", "quadrupole_coupling_size_MHz": 45.3, "highest_NQR_line_MHz": 23.0}, "Si": {"Vzz_1e21_V_per_m2": -1.0, "asymmetry": 0.7}, "Br1": {"Vzz_1e21_V_per_m2": -3.17, "asymmetry": 0.35, "Vzz_axis": "at 78° to its shortest bond (to Ba)", "isotope": "79Br", "quadrupole_coupling_size_MHz": 23.7, "highest_NQR_line_MHz": 12.1}, "Br2": {"Vzz_1e21_V_per_m2": -1.76, "asymmetry": 0.78, "Vzz_axis": "along b", "isotope": "79Br", "quadrupole_coupling_size_MHz": 13.1, "highest_NQR_line_MHz": 7.2}}}, "ground_state": {"method": "r²SCAN+rVV10", "program": "dft", "energy_above_hull_meV_per_atom": 11, "magnetic_order": "none"}, "notes_on_the_results": {"notes": ["By Löwdin's projections, Br1's p orbital along the axis of Vzz holds 1.84 electrons, and the two across it 1.80 each on average; Br2's p orbital along the axis of Vzz holds 1.82 electrons, and the two across it 1.80 each on average. These counts move charge from anions to cations, so they compare only between sites with like neighbours, and to about 0.03 electron. In our tests an imbalance of under 0.2 electron followed the gradient poorly.", "The remaining notes are on the crystal's structure and ground state.", "The crystal's relaxation moved far from the starting structure.", "At its size, the gap in r²SCAN+rVV10 is typically 20 to 40% too narrow, by our tests, and can be under half the real one."]}, "run_times": {"this_property": ["r²SCAN+rVV10 single point with electric field gradients (9 atoms, 120 k-points): 13 s on 4 vCPUs (AMD EPYC).", "r²SCAN+rVV10 single point (9 atoms, 120 k-points): 16 s on 4 vCPUs (AMD EPYC).", "Together these used 1.9 vCPU-minutes."]}}